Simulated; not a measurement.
{"property": "core-level binding energies and their shifts (XPS)", "surface": "amorphous Al₂O₃ with 7.2 OH per nm²", "species": "SiMe3Cl (chlorotrimethylsilane), after a reaction on the surface. It is split into C3H9Si (bonded to the surface's O) and Cl (with no bond to the surface). Within the adsorbate 1 Si–Cl bond opened. Within the slab 2 O–H bonds opened and 2 O–H bonds formed.", "structure_from": "r²SCAN+rVV10 in our DFT code relaxed it, after a search with a learned potential. That search was for the whole adsorbate and met this product on the way, so other products may lie lower, and the barrier to it wasn't calculated. In that functional it lies at -1.61 eV from the clean slab and the free adsorbate.", "series": ["Core levels of the products of the adsorption of trimethylsilyl compounds, Me3SiX, on amorphous Al₂O₃ with 7.2 OH per nm², changing the group X", "Core levels of the products of the adsorption of the methylchlorosilanes on amorphous Al₂O₃ with 7.2 OH per nm², changing the number of Cl", "Core levels of the products of the adsorption of SiMe3Cl on hydroxylated amorphous oxides, changing the oxide", "Core levels of the products of the adsorption of SiMe3Cl on hydroxylated Al₂O₃, changing its form and face", "Core levels of the products of the adsorption of SiMe3Cl on amorphous Al₂O₃, changing how the surface is ended"], "slab": "The slab was cut from a glass that the learned potential PET-MAD-S 1.6 quenched from the melt, and that r²SCAN+rVV10 relaxed to zero stress. Its lower part is held, and carries three split water molecules. That potential placed the water, and annealed the slab, and r²SCAN+rVV10 then chose among several forms. Here its cell has 36 Al, 61 O, 23 H, Si, 3 C and Cl in all, on 1.11 nm², which makes 0.90 of the added species per nm². This is one patch of 1.1 nm² of one glass, whose sites differ from each other and from other patches'. The clean face is metastable, as a rearranged form of a slab of 111 atoms lies about 1.0 eV lower in r²SCAN+rVV10.", "definition": "A binding energy is the energy that takes one electron out of that atom's core shell, with the other electrons relaxed and the nuclei held, as in the main line of an X-ray photoelectron spectrum (XPS). It counts from the clean face's vacuum level, with the substrate's own lines held where they are on the clean face, as spectra are aligned in practice. A measured spectrum counts from the sample's Fermi level, and so lies several eV lower, so it's the distances between the lines here, the substrate's included, that compare with one. A shift is this line less the other, so that a positive one is a higher binding energy. Its initial-state part is the change in the depth of the shell's Kohn–Sham level without a hole, and its final-state part is the rest, which is negative where the hole is better screened. Satellites, multiplets and vibrations are left out.", "method": "Plane-wave PAW DFT in VASP 6.6.1, in r²SCAN, HSE06 and PBEsol, all on that one structure, with a cutoff of 450 eV, real-space projectors, Gaussian smearing of 0.05 eV, the Γ point, and the Coulomb kernel cut off across the vacuum. The PAW files are Al_GW, O, H, Si_GW, C and Cl_GW. Each energy is the difference of two self-consistent total energies, with and without the hole (ΔSCF). The hole is spherical and has no spin, and the rest of the core is frozen. The runs have no spin. The electron leaves the slab. Our own classical correction turns the thin slab, with a hole in every cell, into a thick solid with one hole. It treats the hole as a charge in a layered dielectric (after Komsa and Pasquarello, Phys. Rev. Lett. 110, 095505, 2013), whose permittivity is the slab's own answer to a field in r²SCAN. With a hole the bands' fillings are held, with few or no empty bands, so VASP's warnings of too few bands and of their order are expected. The energy is minimised until a step gains under 3 meV, or for at most 16 steps (twice, if those still gain over 30), in PBEsol from the ground state's orbitals, and then in each other functional from the last one's. That aims at the state which grows out of the ground state, though where the hole pulls an empty level down, electrons can drift into it. Charges are Bader's, from critic2, and count the hole's own. They're only a rough guide to a shift, since a hole makes its atom's basin swell, and the border between two atoms of one element moves easily. So a species' gain of Bader electrons overstates what the hole draws from the slab, most of all where its atom is bonded to the surface. A bond here is a distance within about 0.4 Å of the sum of two covalent radii. For H that is 0.3 Å, so a line's fragment may be named without an H that bridges to the surface.", "scale": "The calculation gives only differences, so each functional is made to match one measured line of each element, which no shift depends on: Si 2p3/2 at 107.1 eV in SiH4 gas (our estimate from the 107.3 eV that Ozaki et al., 2016 give for Si 2p, which we take for the doublet's centre); Cl 2p3/2 at 207.39 eV in HCl gas (as given by Beach, 1985); C 1s at 290.84 eV in CH4 gas (as given by Wang and Chong, 2025); O 1s at 539.9 eV in H2O gas (as given by Ozaki et al., 2016); Al 2p3/2 at 72.7 eV from the Fermi level in aluminium (as given by Preobrajenski et al., 2021), with HSE06 made to match r²SCAN on AlCl3 gas instead. ", "known_errors": "Our lab check was on OH, water and small molecules on oxides, half of them on TiO₂. r²SCAN missed 14 measured shifts between two lines of one element in one sample by 0.30 eV on average, or 11% of their mean size (HSE06 by 0.31 eV and PBEsol by 0.29 eV), and by 1.1 at most, and had the right sign in 14 of the 14 of 0.2 eV or more. It missed 4 distances between lines of unlike elements by 0.34 eV on average, or 0.16% (HSE06 by 0.26 eV and PBEsol by 0.53 eV), and by 0.5 at most. That met our own marks. It had no case like this one, with such a species on this sort of substrate, so these values' errors may be larger. The scale of Al is set in a metallic crystal, and carries over to other materials less well. On such scales r²SCAN's binding energies of gases were off from measurements by -0.1 to +0.1 eV for Sn, -1.2 to -0.3 eV for Ti, -1.1 to -0.3 eV for Cr, +0.3 to +0.4 eV for Fe and +0.2 to +0.9 eV for Co (at most 0.3%), and no other element was tested. A distance between such a line and another element's has that error too, and shifts between like compounds should be surer. On the molecules by which we chose the PAW files, r²SCAN's shifts differed on average from those of all-electron PySCF, whose whole core relaxes, by 0.18 eV for Si (7%; 6 molecules; 0.11 eV in the final-state part alone), 0.09 eV for Cl (3%; 7 molecules; 0.03 eV in the final-state part alone), 0.05 eV for C (1%; 10 molecules; 0.03 eV in the final-state part alone), 0.03 eV for O (2%; 8 molecules; 0.05 eV in the final-state part alone) and 0.15 eV for Al (6%; 6 molecules; 0.09 eV in the final-state part alone). In tests on a few insulators and semiconductors, a line moved by 0.03 eV on average and 0.16 at most with the holes twice as far apart, at the same coverage (21 holes, in PBEsol); by 0.03 eV on average and 0.10 at most with a thicker slab (9 holes, in PBEsol); by 0.01 eV on average and 0.08 at most with a finer k-mesh (15 holes, in PBEsol); by 0.03 eV on average and 0.13 at most with a cutoff of 600 eV and exact projectors (9 holes, in r²SCAN). Between our thin slabs of one compound, the distance of the substrate's own lines from each other varies by up to about 0.4 eV (0.7 in SrTiO₃). No shift of a surface species from a free molecule was checked against measurements, and such a one also has the error of the face's vacuum level. The lines are for this coverage, and include the field of the species in the other cells. In three PBEsol tests outside metals, a quarter of the coverage moved a line by 0.14 to 0.37 eV, or 14 to 27% of the species' change to the vacuum level. A line also depends on its structure: bonds 0.02 Å shorter moved one molecule's Hf 4f by 0.22 eV.", "substrate": {"about": "Its own lines are of a hole on one atom near the clean slab's middle, which is only 5 Å under its outermost atoms, moved by their initial-state shifts to the mean of that element's atoms there.", "binding_energy_eV": {"Al 2p3/2": {"r²SCAN": 79.2, "HSE06": 79.16, "PBEsol": 78.93}, "O 1s": {"r²SCAN": 536.03, "HSE06": 535.99, "PBEsol": 536.04}}, "standard_deviation_of_those_atoms'_levels_in_r²SCAN_eV": {"Al": 0.38, "O": 0.44}, "electronic_permittivity_in_the_slab's_middle_in_r²SCAN": 2.8, "change_of_the_vacuum_level_from_the_clean_face's_in_r²SCAN_eV": -0.07}, "lines": [{"line": "Si 2p3/2", "atom": "Si1", "which_is": "Si in C3H9Si, bonded to 3 C, and to O of the surface", "atoms_like_it_with_itself": 1, "bond_lengths_ang": {"C": [1.86, 1.87, 1.87], "surface O": [1.64]}, "height_over_the_clean_face's_outermost_heavy_atom_ang": 1.2, "binding_energy_eV": {"r²SCAN": 105.68, "HSE06": 105.7, "PBEsol": 105.62}, "shifts": [{"from": "free SiMe3Cl's Si bonded to 3 C and Cl", "eV": {"r²SCAN": -1.24, "HSE06": -1.25, "PBEsol": -1.27}, "initial-state_part_in_r²SCAN_eV": -0.64, "final-state_part_in_r²SCAN_eV": -0.6}], "in_r²SCAN": {"bader_charge_without_and_with_the_hole_e": [2.92, 2.23], "species'_gain_of_bader_electrons_with_the_hole": 0.21, "correction_for_the_hole's_images_already_included_eV": 3.2}}, {"line": "Cl 2p3/2", "atom": "Cl2", "which_is": "Cl (which has no bond to the surface)", "atoms_like_it_with_itself": 1, "hydrogen_bonds": ["accepted from O, 2.04 Å from the H", "accepted from O, 2.33 Å from the H", "accepted from O, 1.87 Å from the H"], "height_over_the_clean_face's_outermost_heavy_atom_ang": -0.6, "binding_energy_eV": {"r²SCAN": 203.17, "HSE06": 203.11, "PBEsol": 203.23}, "shifts": [{"from": "free SiMe3Cl's Cl bonded to Si", "eV": {"r²SCAN": -2.15, "HSE06": -2.19, "PBEsol": -2.1}, "initial-state_part_in_r²SCAN_eV": -0.98, "final-state_part_in_r²SCAN_eV": -1.17}], "in_r²SCAN": {"bader_charge_without_and_with_the_hole_e": [-0.75, 0.04], "species'_gain_of_bader_electrons_with_the_hole": 0.19, "correction_for_the_hole's_images_already_included_eV": 2.9}}, {"line": "C 1s", "atom": "C3", "which_is": "C in C3H9Si, bonded to 3 H and Si", "atoms_like_it_with_itself": 3, "bond_lengths_ang": {"H": [1.09, 1.09, 1.09], "Si": [1.87]}, "height_over_the_clean_face's_outermost_heavy_atom_ang": 1.9, "binding_energy_eV": {"r²SCAN": 289.16, "HSE06": 289.19, "PBEsol": 289.17}, "shifts": [{"from": "free SiMe3Cl's C bonded to 3 H and Si", "eV": {"r²SCAN": -0.99, "HSE06": -0.98, "PBEsol": -1.02}, "initial-state_part_in_r²SCAN_eV": -0.34, "final-state_part_in_r²SCAN_eV": -0.65}], "in_r²SCAN": {"bader_charge_without_and_with_the_hole_e": [-0.71, -1.4], "species'_gain_of_bader_electrons_with_the_hole": 0.08, "correction_for_the_hole's_images_already_included_eV": 3.26}}, {"line": "O 1s", "atom": "O4", "which_is": "surface O bonded to Al, and to Si of the species", "atoms_like_it_with_itself": 1, "bond_lengths_ang": {"Al": [1.72], "species Si": [1.64]}, "hydrogen_bonds": ["accepted from O, 1.91 Å from the H"], "height_over_the_clean_face's_outermost_heavy_atom_ang": -0.4, "binding_energy_eV": {"r²SCAN": 536.05, "HSE06": 535.99, "PBEsol": 536.08}, "shifts": [{"from": "the substrate's own line", "eV": {"r²SCAN": 0.02, "HSE06": -0.01, "PBEsol": 0.04}, "initial-state_part_in_r²SCAN_eV": -0.18, "final-state_part_in_r²SCAN_eV": 0.2}], "in_r²SCAN": {"bader_charge_without_and_with_the_hole_e": [-1.63, -0.92], "correction_for_the_hole's_images_already_included_eV": 3.02}}, {"line": "O 1s", "atom": "O5", "which_is": "surface O bonded to H and 2 Al", "atoms_like_it_with_itself": 1, "bond_lengths_ang": {"H": [0.99], "Al": [1.78, 1.8]}, "hydrogen_bonds": ["donated to Cl, 2.04 Å from the H"], "height_over_the_clean_face's_outermost_heavy_atom_ang": -2.4, "binding_energy_eV": {"r²SCAN": 538.14, "HSE06": 538.11, "PBEsol": 538.03}, "shifts": [{"from": "the substrate's own line", "eV": {"r²SCAN": 2.11, "HSE06": 2.12, "PBEsol": 1.99}, "initial-state_part_in_r²SCAN_eV": 1.53, "final-state_part_in_r²SCAN_eV": 0.58}], "in_r²SCAN": {"bader_charge_without_and_with_the_hole_e": [-1.53, -0.92], "correction_for_the_hole's_images_already_included_eV": 2.75}}, {"line": "O 1s", "atom": "O6", "which_is": "surface O bonded to 3 Al", "atoms_like_it_with_itself": 1, "bond_lengths_ang": {"Al": [1.74, 1.77, 1.87]}, "height_over_the_clean_face's_outermost_heavy_atom_ang": -3.0, "binding_energy_eV": {"r²SCAN": 535.68, "HSE06": 535.65, "PBEsol": 535.73}, "shifts": [{"from": "the substrate's own line", "eV": {"r²SCAN": -0.35, "HSE06": -0.35, "PBEsol": -0.31}, "initial-state_part_in_r²SCAN_eV": -0.56, "final-state_part_in_r²SCAN_eV": 0.21}], "in_r²SCAN": {"bader_charge_without_and_with_the_hole_e": [-1.66, -0.93], "correction_for_the_hole's_images_already_included_eV": 2.71}}, {"line": "O 1s", "atom": "O7", "which_is": "surface O bonded to 2 H and Al", "atoms_like_it_with_itself": 1, "bond_lengths_ang": {"H": [0.97, 1.02], "Al": [1.89]}, "hydrogen_bonds": ["donated to Cl, 1.87 Å from the H"], "height_over_the_clean_face's_outermost_heavy_atom_ang": -0.2, "binding_energy_eV": {"r²SCAN": 539.39, "HSE06": 539.39, "PBEsol": 539.26}, "shifts": [{"from": "the substrate's own line", "eV": {"r²SCAN": 3.36, "HSE06": 3.39, "PBEsol": 3.22}, "initial-state_part_in_r²SCAN_eV": 2.23, "final-state_part_in_r²SCAN_eV": 1.13}], "in_r²SCAN": {"bader_charge_without_and_with_the_hole_e": [-1.4, null], "correction_for_the_hole's_images_already_included_eV": 2.94}}], "agreement_of_the_functionals": {"shifts_whose_sign_they_agree_on": 6, "shifts_whose_sign_they_disagree_on": 0, "other_shifts_within_0.1_eV_of_zero_in_one_or_more": 1, "their_mean_span": "0.08 eV, or 5% of the shifts' mean size"}, "clean_face's_top_atoms'_binding_energies_in_r²SCAN_eV": ["O bonded to H and 2 Al, 1.3 Å deep: 537.32", "O bonded to H and 2 Al, 2.4 Å deep: 537.54", "O bonded to H and Al, 0.0 Å deep: 536.31", "O bonded to H and Al, 0.5 Å deep: 537.19", "O bonded to H and 3 Al, 2.9 Å deep: 537.35", "O bonded to 3 Al, 2.8 Å deep: 535.97", "O bonded to 3 Al, 2.8 Å deep: 536.76", "O bonded to 2 Al, 2.5 Å deep: 535.84"], "structure": {"about": "In Å, with z along the outward normal. The atoms with lines are numbered, and the rest of the species and the slab's nearest atoms follow.", "cell_ang": [[10.363, 0.0, 0.0], [-0.074, 10.699, 0.0], [0.0, 0.0, 25.0]], "atoms": ["Si1 0.00 0.00 0.00", "Cl2 3.88 2.97 -1.75", "C3 -1.02 -1.40 0.69", "O4 -0.36 0.14 -1.60", "O5 4.42 5.20 -3.57", "O6 1.66 4.25 -4.15", "O7 1.21 3.98 -1.33", "C 1.82 -0.41 0.15", "H 2.14 -0.46 1.19", "H 2.02 -1.39 -0.29", "H 2.45 0.33 -0.35", "H -0.85 -1.53 1.77", "H -2.09 -1.22 0.54", "H -0.77 -2.35 0.21", "C -0.40 1.59 0.89", "H -1.46 1.82 0.81", "H -0.16 1.51 1.96", "H 0.16 2.43 0.49", "H 1.32 4.90 -1.08", "H 4.03 4.72 -2.79", "H 2.15 3.57 -1.39", "Al -0.73 1.29 -2.82", "Al 0.98 5.79 -4.62", "Al 2.00 2.62 -4.74", "Al 3.87 6.79 -4.13", "Al 5.08 3.93 -4.65", "Al 0.27 3.87 -2.96", "H -0.18 -1.68 -2.16", "H 2.49 -0.85 -2.35", "H 5.04 1.28 -2.85", "O 0.62 2.16 -3.52", "O -0.14 5.60 -3.08", "O 6.08 4.95 -5.68", "O 0.96 2.66 -6.26", "O 2.17 6.93 -3.85", "O 3.86 2.89 -5.23", "O -2.18 0.63 -3.68", "O -1.25 2.98 -2.29", "O 5.09 7.97 -3.58", "O 0.15 -2.53 -2.51", "H 4.68 9.30 -1.20", "O 1.31 5.96 -6.49"]}, "run_times": ["the ground state of a slab in VASP, in PBEsol and then r²SCAN and then HSE06, with its answer to a field (125 atoms): 807 s on 16 vCPUs (Intel Xeon).", "a core hole of a slab in VASP, in PBEsol and then r²SCAN and then HSE06, 7 runs (125 atoms): 364 to 689 s each on 16 vCPUs (AMD EPYC, Intel Xeon)."]}